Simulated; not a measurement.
{"formula": "MnHfSb2O8", "space_group": "Cmmm", "property": "lattice thermal conductivity", "of": {"temperature_K": 300}, "method": {"name": "the phonons' Boltzmann equation with three-phonon, four-phonon and isotope scattering but none by spins, and wave-like tunnelling between branches, on forces from r²SCAN+U", "program": "The DFT code, phono3py 4.13 and FourPhonon 1.3, with our own scripts for the force constants", "known_error": "In our test of r²SCAN near 300 K on 44 crystals that are bonded in three dimensions, it lay typically 13% above single crystals' measured values and 50% above polycrystals', and one in ten was off by a factor of 2. None of those was a metal or a magnet, or held hydrogen."}, "notes": ["The conductivity is a mean over directions, for the perfect lattice as it is at 0 K, whether or not that survives to this temperature.", "The force constants were fitted to the forces in 58 randomly displaced supercells, with Born charges found by perturbation theory with PBEsol+U, on the crystal as relaxed in that, with a U of 3.9 eV on Mn.", "The strongest bonds set the cubic forces' share, which says little of a loosely held atom.", "The carriers' medians are weighted by the heat that each mode carries, and that of the free path needn't be the product of the other two. These medians follow whichever modes still carry the heat, so more scattering can raise them.", "Branches are counted from the lowest at each wavevector.", "The phonons' mesh has 686 wavevectors, and a listed mode's share of the heat is that of all its equivalent wavevectors together. The modes nearest Γ also stand for the longer waves that the mesh misses, so their shares, and those of the lowest frequencies, depend on the mesh.", "Tunnelling between branches is in the conductivity, and is left out of the shares of the heat and of the medians.", "The crystal is taken as perfectly ordered, and any mixing of its elements on one kind of site, as in a solid solution, would usually lower the conductivity, and greatly if their masses differ widely.", "An element's sites are numbered in the order in which the structure lists them.", "The heat capacity and the diffusivity too are the vibrations' alone.", "Wavevectors q are in the reciprocal axes of the conventional cell.", "The values leave out spin–orbit coupling.", "The remaining notes are on the crystal's structure and ground state.", "In our tests on oxides of divalent Mn or Ni, the gap in r²SCAN with a U was mostly too narrow, by up to 1.8 eV.", "r²SCAN+U can choose the wrong magnetic order, or give one to a crystal that really has none."], "structure": {"cell": {"a": 6.668, "b": 6.902, "c": 6.286}, "sites": [["Mn", "2a", 0, 0, 0], ["Hf", "2d", 0, 0, 0.5], ["Sb", "4l", 0, 0.5, 0.2463], ["O", "4i", 0, 0.3145, 0], ["O", "4j", 0, 0.3108, 0.5], ["O", "8o", 0.2084, 0, 0.261]], "relaxed_in": "r²SCAN+U (U = 1.7 eV on Mn)", "starting_structure": "a calculated one from the Alexandria database"}, "values": {"conductivity_W_per_m_K": 20, "conductivity_by_axis_W_per_m_K": {"a": 22, "b": 15, "c": 23}, "isotopically_pure_conductivity_W_per_m_K": 20, "conductivity_in_100_nm_grains_W_per_m_K": 11, "conductivity_by_axis_within_one_100_nm_grain_W_per_m_K": {"a": 12, "b": 8.3, "c": 13}, "frequency_below_which_heat_is_carried_in_100_nm_grains_cm-1": {"50%": 109, "90%": 277}, "percent_of_heat_by_the_lowest_three_branches_in_100_nm_grains": 55, "lattice_thermal_diffusivity_mm2_per_s": 7.7, "isochoric_heat_capacity_MJ_per_m3_K": 2.59, "heat_carriers": {"median_free_path_nm": 68, "median_speed_km_per_s": 3.3, "median_lifetime_ps": 20, "percent_of_heat_capacity_that_carries_half_the_heat": 1.3}, "frequency_below_which_heat_is_carried_cm-1": {"50%": 77, "90%": 214}, "percent_of_heat_by_frequency_cm-1": {"0 to 50": 22, "50 to 100": 45, "100 to 150": 14, "150 to 200": 8, "200 to 250": 4, "250 to 300": 3, "over 300": 5}, "percent_of_heat_by_branch": {"1": 28, "2": 25, "3": 20, "4": 2, "5": 4, "6": 3, "7 to 36": 18}, "modes_that_carry_the_most_heat": [{"branch": 3, "at": "q = (0, 0, 1/7)", "equivalent_wavevectors": 2, "frequency_cm-1": 56, "speed_km_per_s": 7.1, "lifetime_ps": 79, "percent_of_heat": 3.4}, {"branch": 3, "at": "q = (1/7, 1/7, 0)", "equivalent_wavevectors": 4, "frequency_cm-1": 61, "speed_km_per_s": 7.2, "lifetime_ps": 42, "percent_of_heat": 2.9}, {"branch": 2, "at": "q = (0, 1/7, 0)", "equivalent_wavevectors": 2, "frequency_cm-1": 22, "speed_km_per_s": 3.1, "lifetime_ps": 300, "percent_of_heat": 2.2}, {"branch": 3, "at": "q = (0, 1/7, 1/7)", "equivalent_wavevectors": 4, "frequency_cm-1": 66, "speed_km_per_s": 6.3, "lifetime_ps": 40, "percent_of_heat": 2.1}, {"branch": 3, "at": "q = (1/7, 0, 0)", "equivalent_wavevectors": 2, "frequency_cm-1": 58, "speed_km_per_s": 7.9, "lifetime_ps": 44, "percent_of_heat": 2.1}, {"branch": 3, "at": "q = (1/7, 1/7, 1/7)", "equivalent_wavevectors": 8, "frequency_cm-1": 81, "speed_km_per_s": 6.4, "lifetime_ps": 22, "percent_of_heat": 2.1}, {"branch": 1, "at": "q = (0, 1/7, 1/7)", "equivalent_wavevectors": 4, "frequency_cm-1": 34, "speed_km_per_s": 3.6, "lifetime_ps": 110, "percent_of_heat": 1.8}, {"branch": 2, "at": "q = (1/7, 0, 1/7)", "equivalent_wavevectors": 4, "frequency_cm-1": 45, "speed_km_per_s": 4.1, "lifetime_ps": 80, "percent_of_heat": 1.8}], "heat_capacity_weighted_anharmonic_linewidth_percent_of_frequency": 1.1, "cubic_forces_at_classical_thermal_displacements_percent_of_harmonic": 14, "four_phonon_percent_of_heat_carrying_phonons_scattering": 4, "tunnelling_percent_of_conductivity": 2}, "ground_state": {"method": "r²SCAN+U", "program": "dft", "energy_above_hull_meV_per_atom": 29, "magnetic_order": "antiferromagnetic"}, "notes_on_the_results": {"notes": ["The forces are those of the antiferromagnetic state that was calculated, at 0 K. Its spins then have less symmetry than the crystal, so the fit averages the force constants over their domains, and misses the harmonic forces by 1.1%. Heat that the spins carry is left out, and so is their scattering of phonons. That scattering would lower the lattice's part, above all where the spins are disordered. In our test at 300 K, MnF₂, MnO and MnTe, and NiO and Fe₂O₃ with a U, came out at 0.7 to 1.4 times their measured conductivities, but Cr₂O₃ at 3.4 times.", "The conductivity would be 4% higher without four-phonon scattering, and 1% higher in the relaxation-time approximation.", "Our own correction for the longest sound waves, which phono3py's mesh samples poorly, gives 13% of the conductivity.", "The grains' walls are taken to scatter every phonon. The conductivity in grains includes 0.36 W/(m K) of tunnelling, which was calculated again with the walls' scattering added to the modes' widths. The values by axis within one grain include tunnelling.", "By the fitted force constants, the lowest optical mode at Γ is 123 cm⁻¹, with 100% of its kinetic energy on O (56% on O3 and 22% on O2); and the lowest mode of the waves that double the cell, at q = (0, 0, 1/2), is 67 cm⁻¹, moving the atoms mostly along b, with 57% of its kinetic energy on Hf, 32% on Sb and 11% on O. A mode can be low because its atoms are heavy, so these shares needn't show which atom is held most loosely.", "A separate calculation of its harmonic spectrum, by frozen waves, found no imaginary mode at its own wavevectors."]}, "run_times": {"this_property": ["Drawing of randomly displaced supercells: 3 s on 4 vCPUs (AMD EPYC).", "r²SCAN+U single point, 62 runs (spin-polarised): from 16 s (72 atoms, 2×2×2 k-mesh) to 2.2 min (120 atoms, 12 k-points) on 16 vCPUs (AMD EPYC), summing to 53 min.", "PBEsol+U single point (24 atoms, 32 k-points, spin-polarised): 20 s on 4 vCPUs (AMD EPYC).", "PBEsol+U single point (24 atoms, 128 k-points, spin-polarised): 18 s on 16 vCPUs (AMD EPYC).", "PBEsol+U relaxation (24 atoms, 72 k-points, spin-polarised, 6 steps): 22 s on 16 vCPUs (AMD EPYC).", "PBEsol+U single point with band energies, 2 runs (24 atoms, 128 k-points, spin-polarised): 20 s (bands at 20 k-points) and 36 s (bands at 132 k-points) on 16 vCPUs (AMD EPYC).", "PBEsol+U DFPT permittivity and Born charges with their ground state (24 atoms, 80 k-points, further k-points of its own for the field's response, spin-polarised): 3.5 min on 16 vCPUs (AMD EPYC).", "phono3py and FourPhonon, phonon Boltzmann transport with three-phonon scattering and randomly sampled four-phonon processes, after a fit of force constants to given forces (12 atoms, 686 three-phonon q-points): 4.4 min on 16 vCPUs (AMD EPYC).", "Together these used 17 vCPU-hours."]}}